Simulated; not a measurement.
{"formula": "MgRuIn4", "space_group": "I4/mcm", "property": "plasma frequency and Fermi velocity", "method": {"name": "r²SCAN", "program": "The DFT code and BoltzTraP2 26.3.1", "known_error": "In our tests on 28 metals, its plasma frequencies missed the measured ones by 13% in the median and were mostly too high, most of all in the magnets Fe and FeSn, at 1.7 and 2.6 times the measured."}, "notes": ["BoltzTraP2 interpolated the bands from 1352 irreducible k-points. The sums over the Fermi surface are at 300 K, without spin–orbit coupling. The plasma frequency is Drude's, unscreened. All electrons are taken to have one mean free path λ, which isn't calculated. Correlations that make electrons heavier are left out."], "structure": {"cell": {"a": 6.862, "c": 11.05}, "sites": [["Mg", "4c", 0, 0, 0], ["Ru", "4a", 0, 0, 0.25], ["In", "16l", 0.1622, 0.6622, 0.1419]], "relaxed_in": "r²SCAN", "starting_structure": "a calculated one from the Alexandria database"}, "values": {"plasma_frequency_eV": 3.78, "rms_fermi_velocity_1e5_m_per_s": 4.56, "resistivity_times_mean_free_path_1e-16_ohm_m2": 16.8, "lowest_plasma_frequency_eV": 3.61, "highest_plasma_frequency_eV": 4.11, "resistivity_times_mean_free_path_along_best_axis_1e-16_ohm_m2": 15.1, "resistivity_times_mean_free_path_along_worst_axis_1e-16_ohm_m2": 17.8}, "ground_state": {"method": "r²SCAN", "program": "dft", "energy_above_hull_meV_per_atom": 83, "magnetic_order": "none"}, "notes_on_the_results": {"notes": ["The plasma frequency is 3.61 eV in the ab plane and 4.11 along c, with a root mean square of 3.78. On their own k-mesh, these sums have 0.57 states per eV and atom at the Fermi level.", "The resistivity times λ is 17.8 × 10⁻¹⁶ Ω m² in the ab plane and 15.1 along c, with a harmonic mean of 16.8."]}, "run_times": {"this_property": ["r²SCAN single point with band energies (12 atoms, 200 k-points, bands at 40 k-points): 25 s on 4 vCPUs (AMD EPYC).", "r²SCAN single point with band energies, 8 runs (12 atoms, 200 k-points): from 7 s (bands at 84 k-points) to 61 s (bands at 1,352 k-points) on 16 vCPUs, summing to 3.9 min.", "BoltzTraP2, band interpolation and Boltzmann transport, 5 runs (12 atoms, 6 bands): from 3 s (40 irreducible k-points) to 17 s (1,352 irreducible k-points) on 4 vCPUs (AMD EPYC), summing to 35 s.", "Together these used 66 vCPU-minutes."]}}